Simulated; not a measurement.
{"formula": "Rb2KSbBr6", "space_group": "P2_1/c", "property": "relaxed structure and formation energy", "method": {"name": "r²SCAN+rVV10", "program": "dft"}, "notes": ["A learned potential took the relaxation's first steps, and DFT finished it. No distortion of lower symmetry was looked for, except any that an order of spins or orbitals brings, so the crystal may be unstable against one.", "The values with spin–orbit coupling rest on a further run, with no atom moved. All the others leave it out.", "The hull is built from a list of measured and predicted phases of these elements, in the same method. Most of those were relaxed by a learned potential and then loosely by DFT, which in a few left the potential's cell as it was.", "A label such as Br1 counts that element's sites, in the structure's order.", "The formation energy is relative to bcc Rb, bcc K, rhombohedral Sb and solid Br₂.", "Our list of phases has no other structure of this formula, so none was compared.", "The gap of a halide in r²SCAN+rVV10 is typically 25 to 35% too narrow, by our tests.", "With spin–orbit coupling a gap in r²SCAN+rVV10 is usually too narrow, so it needn't be nearer the real one than the gap without."], "values": {"formation_energy_eV_per_atom": -1.483, "energy_above_hull_meV_per_atom": 16, "cohesive_energy_eV_per_atom": 2.91, "band_gap_eV": 3.28, "gap_is_direct": false, "least_direct_gap_eV": 3.34, "density_g_per_cm3": 3.69, "volume_Å3_per_atom": 36.53, "magnetic_order": "none", "formation_energy_with_spin_orbit_eV_per_atom": -1.477, "band_gap_with_spin_orbit_eV": 3.08, "least_direct_gap_with_spin_orbit_eV": 3.14, "dimensions_of_bonding": 3, "is_polar": false, "nearest_neighbours_Å": {"Sb–Br": 2.8, "K–Br": 3.15, "Rb–Br": 3.4}, "neighbours": {"Rb": "8 Br at 3.40 to 3.91 Å [1 more Br at 4.52 Å]", "K": "6 Br (2 at 3.15, 2 at 3.20 and 2 at 3.21 Å) [KBr₆ octahedron, angles 85 to 95°]", "Sb": "6 Br (2 at 2.80, 2 at 2.81 and 2 at 2.82 Å) [SbBr₆ octahedron]", "Br1": "1 Sb at 2.81 Å, 1 K at 3.21 Å and 3 Rb (1 at 3.40, 1 at 3.62 and 1 at 3.90 Å)", "Br2": "1 Sb at 2.82 Å, 1 K at 3.20 Å and 3 Rb (1 at 3.47, 1 at 3.62 and 1 at 3.91 Å)", "Br3": "1 Sb at 2.80 Å, 1 K at 3.15 Å and 2 Rb at 3.40 Å"}, "lowest_mixture_of_other_formulas": [{"formula": "Rb3Sb2Br9", "space_group": "P2_1/c", "share_of_atoms": 0.467, "formation_energy_eV_per_atom": -1.288, "structure_is_from": "the Materials Project"}, {"formula": "Rb3SbBr6", "space_group": "Pnma", "share_of_atoms": 0.333, "formation_energy_eV_per_atom": -1.505, "structure_is_by_analogy": true}, {"formula": "KBr", "space_group": "Fm-3m", "share_of_atoms": 0.2, "formation_energy_eV_per_atom": -1.979, "structure_is_from": "the Materials Project"}], "energy_above_that_mixture_meV_per_atom": 16}, "structure": {"cell": {"a": 7.624, "b": 8.465, "c": 13.573, "beta": 123.5}, "sites": [["Rb", "4e", 0.2141, 0.0922, 0.7523], ["K", "2a", 0, 0, 0], ["Sb", "2d", 0.5, 0, 0.5], ["Br", "4e", 0.1416, 0.1701, 0.4486], ["Br", "4e", 0.2826, 0.7103, 0.4435], ["Br", "4e", 0.3795, 0.0313, 0.2652]], "relaxed_in": "r²SCAN+rVV10", "before_relaxation": {"source": "a calculated one from the Alexandria database", "space_group": "P2_1/c", "cell": {"a": 8.073, "b": 8.55, "c": 14.125, "beta": 124.81}, "sites": [["Rb", "4e", 0.2228, 0.0764, 0.7497], ["K", "2a", 0, 0, 0], ["Sb", "2d", 0.5, 0, 0.5], ["Br", "4e", 0.1615, 0.1802, 0.4464], ["Br", "4e", 0.2667, 0.7212, 0.4386], ["Br", "4e", 0.3827, 0.0377, 0.2699]]}}, "notes_on_the_results": {"notes": ["No moments survive from a start with parallel spins.", "The band gap is indirect, from the zone-boundary point k = (0, 0.5, 0.5) to the zone-boundary point k = (0.5, 0, 0). The least direct gap lies at the zone-boundary point k = (0.5, 0, 0). Here k is in the reciprocal axes of the conventional cell."], "on_the_method": {"known_error": "On compounds with a large volume per atom in our tests, it missed measured formation enthalpies by 0.06 eV per atom and volumes by 1.7% on average. Its competing phases and elements may have used any of our builds. Put on one zero, their energies agreed within 0.13 meV per atom in nine of ten, but about one magnetic run in fifty ended in another state."}}, "run_times": {"relaxation_and_ground_state": ["The learned potential PET-MAD, first guess at the structure, which DFT may not use (20 atoms): 18 s on 4 vCPUs (AMD EPYC).", "r²SCAN+rVV10 single point (20 atoms, 18 k-points, spin-polarised): 8 s on 16 vCPUs (Intel Xeon).", "r²SCAN+rVV10 single point (20 atoms, 12 k-points): 29 s on 4 vCPUs (Intel Xeon).", "r²SCAN+rVV10 relaxation, 2 runs (20 atoms): 14 s (18 k-points, 7 steps) and 20 s (60 k-points, 2 steps) on 16 vCPUs (Intel Xeon).", "r²SCAN+rVV10 single point with band energies, 2 runs (20 atoms, 18 k-points): 22 s (bands at 31 k-points) and 46 s (bands at 57 k-points) on 16 vCPUs (Intel Xeon).", "r²SCAN+rVV10+SOC single point with band energies, 2 runs (20 atoms, 12 k-points): 16 s (with a search for the band edges over many further k-points) and 31 s (bands at 11 k-points) on 16 vCPUs.", "Together these used 45 vCPU-minutes."]}}